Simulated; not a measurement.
{"formula": "Sr2CoReO6", "space_group": "P2_1/c", "property": "relaxed structure and formation energy", "method": {"name": "r²SCAN+U (U = 2.3 eV on Co)", "program": "dft", "known_error": "On oxides and halides with a U in our tests, it missed measured formation enthalpies by 0.03 eV per atom and volumes by 1% on average. Its competing phases and elements may have used one too. Put on one zero, their energies agreed within 0.13 meV per atom in nine of ten, but about one magnetic run in fifty ended in another state."}, "notes": ["A learned potential took the relaxation's first steps, and DFT finished it. No distortion of lower symmetry was looked for, except any that an order of spins or orbitals brings, so the crystal may be unstable against one.", "The values with spin–orbit coupling rest on a further run, with no atom moved and the spins started along c. All the others leave it out.", "The hull is built from a list of measured and predicted phases of these elements, in the same method. Most of those were relaxed by a learned potential and then loosely by DFT, which in a few left the potential's cell as it was.", "The energies of the metals with a U, and of O₂, F₂ and Cl₂, each have a shift that is fitted to measured formation enthalpies.", "A label such as O1 counts that element's sites, in the structure's order.", "The formation energy is relative to fcc Sr (ferromagnetic in r²SCAN, unlike the real metal; the moments lower that metal by about 8 meV per Sr atom), Co's fitted energy, hcp Re and O₂'s fitted energy.", "Its two gaps alone don't show whether spin–orbit coupling has inverted the bands.", "The magnetic orders were compared without spin–orbit coupling, which is strong on Re, and can change which is lowest.", "r²SCAN+U can choose the wrong magnetic order, or give one to a crystal that really has none."], "caution": "Some of these results are doubtful; see the notes after them.", "values": {"formation_energy_eV_per_atom": -2.431, "energy_above_hull_meV_per_atom": 0, "band_gap_eV": 0.13, "gap_is_direct": false, "least_direct_gap_eV": 0.15, "density_g_per_cm3": 6.93, "volume_Å3_per_atom": 12.37, "magnetic_order": "ferrimagnetic", "kind_of_order_is_decided_in_this_method": true, "net_moment_μB_per_formula_unit": 2.0, "formation_energy_with_spin_orbit_eV_per_atom": -2.427, "band_gap_with_spin_orbit_eV": 0.1, "dimensions_of_bonding": 3, "is_polar": false, "nearest_neighbours_Å": {"Re–O": 1.89, "Co–O": 2.06, "Sr–O": 2.54}, "neighbours": {"Sr": "12 O at 2.54 to 3.16 Å [distorted SrO₁₂ cuboctahedron]", "Co": "6 O (2 at 2.06, 2 at 2.08 and 2 at 2.09 Å) [CoO₆ octahedron]", "Re": "6 O (2 at 1.89, 2 at 1.92 and 2 at 1.93 Å) [ReO₆ octahedron]", "O1": "1 Re at 1.92 Å, 1 Co at 2.08 Å (Re–O–Co 164°) and 4 Sr at 2.54 to 3.05 Å", "O2": "1 Re at 1.89 Å, 1 Co at 2.09 Å (Re–O–Co 165°) and 4 Sr (3 at 2.58 to 2.78 and 1 at 3.11 Å)", "O3": "1 Re at 1.93 Å, 1 Co at 2.06 Å (Re–O–Co 163°) and 4 Sr (3 at 2.55 to 2.77 and 1 at 3.16 Å)"}, "shortest_distances_of_other_pairs_Å": {"Sr–Re": 3.34, "Sr–Co": 3.35, "Sr–Sr": 3.92, "Co–Re": 3.95}, "lowest_mixture_of_other_formulas": [{"formula": "Sr4CoRe2O12", "space_group": "R-3m", "share_of_atoms": 0.95, "formation_energy_eV_per_atom": -2.554, "structure_is_from": "our own calculations"}, {"formula": "Co", "share_of_atoms": 0.05}], "energy_above_that_mixture_meV_per_atom": -5}, "measured": ["Measured on Sr2CoReO6 (I4/m): volume 12.30 Å³/atom (diffraction)."], "structure": {"cell": {"a": 5.581, "b": 5.583, "c": 9.678, "beta": 124.88}, "sites": [["Sr", "4e", 0.2535, 0.0179, 0.7504], ["Co", "2a", 0, 0, 0], ["Re", "2d", 0.5, 0, 0.5], ["O", "4e", 0.2118, 0.0056, 0.2603], ["O", "4e", 0.2608, 0.7129, 0.0218], ["O", "4e", 0.3105, 0.2316, 0.0257]], "relaxed_in": "r²SCAN+U (U = 2.3 eV on Co)", "before_relaxation": {"source": "a calculated one from the Materials Project", "space_group": "P2_1/c", "cell": {"a": 5.659, "b": 5.637, "c": 9.799, "beta": 125.24}, "sites": [["Sr", "4e", 0.2528, 0.0191, 0.7494], ["Co", "2a", 0, 0, 0], ["Re", "2d", 0.5, 0, 0.5], ["O", "4e", 0.2082, 0.0061, 0.2615], ["O", "4e", 0.2637, 0.7167, 0.0278], ["O", "4e", 0.3135, 0.2344, 0.0284]]}}, "notes_on_the_results": {"notes": ["Through its 12 O, Sr shares faces with 6 Sr, 4 Co and 4 Re, and corners with 12 Sr. Through its 6 O, Co shares faces with 8 Sr, and corners with 6 Re. Through its 6 O, Re shares faces with 8 Sr, and corners with 6 Co.", "Another structure of this formula, one from the Materials Project in space group P-1, lies 1 meV per atom above the crystal, which counts as a tie, and has nearly the same volume.", "The relaxed crystal is itself among the listed phases, one from the Materials Project, and the Materials Project or the COD lists a sample in its space group.", "The lowest calculated mixture of competing phases rests on the fitted energy of Co, with which that metal's compounds are usually off by 0.1 eV for each of its atoms, and seldom by over 0.3. Alloys and other metal-rich compounds of Co are left out in r²SCAN+U, and one of them might lower the mixture.", "Occupations of the d shells' natural orbitals, out of 1 for each spin, with U = 2.3 eV on Co: Co, majority 1.00, 0.99 × 4 and minority 0.98, 0.97, 0.13, 0.11, 0.09.", "The electrons with a U may settle in several states, and this is the lowest that a search found in this cell.", "The band gap is indirect, from a point near k = (0, 0.42, 0) to a point near k = (0.07, 0.35, 0.22). At their nearest, the two edges' k-points lie 0.25 Å⁻¹ apart. Both edges of the gap belong to the minority spin. The least direct gap within one spin lies at a point near k = (0.11, 0.35, −0.03). Here k is in the reciprocal axes of the conventional cell.", "The crystal has moments on Re, which has no U, and in our tests on such compounds so narrow a gap in r²SCAN+U was typically a seventh of HSE06's."]}, "run_times": {"relaxation_and_ground_state": ["The learned potential PET-OMat, first guess at the structure, which DFT may not use (20 atoms): 8 s on 4 vCPUs (Intel Xeon).", "r²SCAN+U single point (20 atoms, 36 k-points, spin-polarised): 7.1 min on 4 vCPUs (AMD EPYC).", "r²SCAN+U search for the lowest filling of the orbitals, 2 runs (20 atoms, 12 k-points, spin-polarised, light settings): 27 s to 3.3 min each on 4 vCPUs (AMD EPYC).", "r²SCAN+U single point, 5 runs (20 atoms): from 16 s (72 k-points, light settings) to 34 s (36 k-points, spin-polarised) on 4 vCPUs (AMD EPYC), summing to 1.8 min.", "r²SCAN+U single point, 20 runs (spin-polarised): from 13 s (20 atoms, 96 k-points, light settings) to 4.8 min (40 atoms, 100 k-points) on 16 vCPUs (AMD EPYC), summing to 16 min.", "r²SCAN+U relaxation, 4 runs (spin-polarised): from 65 s (20 atoms, 72 k-points, 9 steps) to 3.2 min (40 atoms, 36 k-points, 8 steps) on 16 vCPUs (AMD EPYC), summing to 7.6 min.", "r²SCAN+U single point with band energies, 4 runs (20 atoms, spin-polarised): from 15 s (60 k-points, bands at 21 k-points) to 66 s (200 k-points, bands at 119 k-points) on 16 vCPUs (AMD EPYC), summing to 2.6 min.", "r²SCAN+U+SOC single point with band energies, 2 runs (20 atoms, 60 k-points): 4.5 min (bands at 21 k-points) and 18 min (with a search for the band edges over many further k-points) on 16 vCPUs (AMD EPYC).", "Together these used 14 vCPU-hours."]}}